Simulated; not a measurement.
{"formula": "CuAuGa2O4", "space_group": "P-6m2", "property": "point defect", "of": {"defect": "Au vacancy"}, "method": {"name": "r²SCAN supercell at one k-point, searched from several starting structures in PBEsol, corrected for its size, and set against HSE06's band edges", "program": "VASP 6.6.1, with our DFT code for the band edges and the permittivity, and pydefect 0.10.1 for the correction"}, "notes": ["Charges from +1 to −1 were calculated, in a supercell of 96 atoms whose images lie 10.3 Å apart. There, at one mean-value k-point, away from Γ, VASP relaxed seven defect structures with PBEsol, and then, with r²SCAN, the best at each charge that the defect held. A relaxation stops, often at its first step in the second functional, once it is predicted to gain under 4 meV more in the first or 8 meV in the second, and that gain is counted. One that runs out of steps may have up to 50 meV left. The size correction (after Kumagai and Oba) uses a static permittivity of 8.1 to 12.3 by axis.", "The remaining notes are on the crystal's structure and ground state.", "r²SCAN binds monovalent Cu in oxides too weakly against divalent Cu and the metal, by about 0.1 eV for each Cu atom in our test against measurement. So it makes Cu₂O unstable against CuO and Cu, though the real one is stable.", "r²SCAN puts Cu's and Ag's filled d levels too high, so such a compound's gap is typically 0.8 to 1.5 eV too narrow, and can close."], "caution": "Some of these results are doubtful; see the notes after them.", "structure": {"cell": {"a": 2.986, "c": 11.879}, "sites": [["Cu", "1a", 0, 0, 0], ["Au", "1d", "1/3", "2/3", 0.5], ["Ga", "2i", "2/3", "1/3", 0.2402], ["O", "2g", 0, 0, 0.1556], ["O", "2h", "1/3", "2/3", 0.3236]], "relaxed_in": "r²SCAN", "starting_structure": "a calculated one from the Open Quantum Materials Database"}, "values": {"host_band_gap_eV": 1.49, "stable_charges": [0, -1], "transition_levels": [{"charges": "0/-1", "above_valence_band_eV": 0.06, "below_conduction_band_eV": 1.43, "kind": "shallow acceptor"}], "formation_energy_with_fermi_level_at_valence_band_top_eV": {"0": 0.68, "-1": 0.74}, "formation_energy_with_fermi_level_in_mid_gap_eV": -0.01, "growth_for_these_energies": {"favours_the_defect": "most", "chemical_potentials_from_elements_at_0_K_eV": {"Au": 0.0}, "in_equilibrium_with": ["the phases into which the crystal would decompose, in its place", "elemental Au"]}}, "ground_state": {"method": "r²SCAN", "program": "our DFT code", "energy_above_hull_meV_per_atom": 77, "magnetic_order": "none"}, "notes_on_the_results": {"notes": ["Aligned by the mean electrostatic potential, HSE06's valence-band top lies 0.51 eV below r²SCAN's, and its conduction-band bottom 0.31 eV above r²SCAN's, whose gap is 0.67 eV with the supercell's settings. These values leave out spin–orbit coupling, which narrows the ground state's gap by 0.09 eV. Unless it is said below, a deep level stays put while those edges move, so its depth changes by that edge's shift.", "The level (0/−1) is shallow: no deeper state of its hole was found by a search that began in PBEsol, and a hydrogen-like model with a calculated band mass of 0.49 free-electron masses binds it by roughly 0.058 eV.", "At a charge of −1, its 2 nearest O (at first 2.10 Å away) move about 0.05 Å outwards.", "These energies put the crystal 77 meV per atom above its competing phases of other formulas, so it is taken as level with them, which narrows the chemical potentials' range or fixes them.", "With the Fermi level at the valence-band top, the formation energy is 1.10 eV at a charge of +1. By these runs that charge is never stable, and in a larger cell the defect may not keep it.", "O₂ is taken as no richer than at 1000 K and 1 bar, and all else is at 0 K. With the Fermi level less than 0.76 eV below the conduction-band bottom its energy is below zero, so it would form until it had pushed the Fermi level back. No growth is in equilibrium with so unstable a crystal. Its own atoms' chemical potentials are on average 0.08 eV higher than those that are used, and one element's may be many times that, which would shift the formation energies, but not the levels."], "on_the_method": {"known_error": "This sort of defect wasn't checked systematically, but donors' levels deeper than 0.1 eV were 0.4 eV from measured ones on average, and anion vacancies' 0.6 eV; formation energies were 0.5 eV off for Schottky and Frenkel pairs, nearly all in halides, and a like calculation of neutral oxygen vacancies was 0.8 eV off."}}, "run_times": {"this_property": ["Our DFT code, r²SCAN single point (8 atoms, 128 k-points): 10 s on 4 vCPUs (Intel Xeon).", "Our DFT code, HSE06 single point with band energies (8 atoms, 243 k-points, bands at 2 k-points): 48 s on 16 vCPUs (Intel Xeon).", "Our DFT code, r²SCAN single point with band energies (8 atoms, 300 k-points, bands at 4 k-points): 9 s on 4 vCPUs (Intel Xeon).", "Our DFT code, r²SCAN DFPT Γ-point phonons, permittivity and Born charges with their ground state (8 atoms, 243 k-points, further k-points of its own for the field's response): 52 s on 16 vCPUs (Intel Xeon).", "pydefect, finite-size charge corrections, 7 runs: 2 to 4 s each on 4 vCPUs (Intel Xeon), summing to 21 s.", "Its runs, timed or not, include those on the perfect crystal, and any on an element, but not those behind its hull of competing phases."]}}